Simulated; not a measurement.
{"formula": "CaSnCl4", "space_group": "C2/m", "property": "effective masses", "method": {"name": "r²SCAN+rVV10 without spin–orbit coupling or phonons, as the bare bands' conductivity masses, averaged over each edge's carriers at 300 K", "program": "The DFT code and BoltzTraP2 26.3.1", "known_error": "In our tests against HSE06 with spin–orbit coupling, r²SCAN's mean masses were 8% off for the electrons of 12 semiconductors and 13% off for the holes of nine, which were mostly too light."}, "notes": ["The layers lie in the bc plane.", "A carrier's mass is the harmonic mean over directions.", "The distance to the next band is the least at one k-point, among the states within 0.1 eV of the edge.", "Spin–orbit coupling on its heavy atoms can change the masses markedly.", "Coordinates of k are in the reciprocal axes of the conventional cell.", "The remaining notes are on the crystal's structure and ground state.", "The gap of a halide in r²SCAN+rVV10 is typically 25 to 35% too narrow, by our tests."], "structure": {"cell": {"a": 13.47, "b": 4.129, "c": 7.262, "beta": 121.92}, "sites": [["Ca", "2a", 0, 0, 0], ["Sn", "2d", 0, 0.5, 0.5], ["Cl", "4i", 0.1268, 0, 0.8053], ["Cl", "4i", 0.3764, 0, 0.7206]], "relaxed_in": "r²SCAN+rVV10", "starting_structure": "a calculated one, made by putting other elements into a structure from the Materials Project or the Crystallography Open Database and relaxing it with the learned potential PET-OMat"}, "values": {"electron_mass_mₑ": 0.96, "electron_masses_by_direction_mₑ": {"along b": 0.48, "at 14° from c": 1.2, "at 14° from the normal to the bc plane": 5.3}, "electron_mass_within_layers_mₑ": 0.69, "electron_density_of_states_mass_mₑ": 1.4, "effective_density_of_conduction_states_at_300_K_per_cm3": 4e+19, "conduction_bottom_at": "zone-boundary point k = (1, 0, 0)", "distance_to_the_next_conduction_band_eV": 0.99, "hole_mass_mₑ": 1.3, "hole_masses_by_direction_mₑ": {"at 12° from the normal to the ab plane": 0.77, "along b": 1.3, "at 12° from a": 3.4}, "hole_mass_within_layers_mₑ": 1.0, "hole_density_of_states_mass_mₑ": 2.6, "effective_density_of_valence_states_at_300_K_per_cm3": 1e+20, "valence_top_at": "near k = (0, 0.37, 0)", "distance_to_the_next_valence_band_eV": 1.53}, "ground_state": {"method": "r²SCAN+rVV10", "program": "dft", "energy_above_hull_meV_per_atom": 62, "magnetic_order": "none"}, "notes_on_the_results": {"notes": ["The remaining notes are on the crystal's structure and ground state.", "Another structure of this formula, one from OQMD in space group Cmmm, lies 6 meV per atom below the crystal."]}, "run_times": {"this_property": ["r²SCAN+rVV10 single point with band energies, 2 runs (6 atoms, 48 k-points): 5 s (bands at 1 k-point) and 10 s (bands at 88 k-points) on 4 vCPUs (AMD EPYC).", "r²SCAN+rVV10 single point with band energies, 4 runs (6 atoms, 48 k-points): from 6 s to 8 s (both of those: bands at 320 k-points) on 16 vCPUs, summing to 28 s.", "BoltzTraP2, band interpolation and Boltzmann transport (6 atoms, 2 bands, 590 irreducible k-points): 8 s on 4 vCPUs (AMD EPYC).", "Together these used 9.0 vCPU-minutes."]}}